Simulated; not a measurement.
{"formula": "Ti3O2", "space_group": "R-3c", "property": "surface energy and work function", "of": {"face": "(1 0 -1 0)", "termination": "Ti3O2, with Ti3O2 at 1.47 Å beneath it as cut"}, "method": {"name": "r²SCAN on a slab", "program": "dft", "known_error": "In our r²SCAN tests, work functions were 0.2 eV too low on average and up to 0.7 (37 faces of 16 crystals), and five elements' mean surface energies within 21% of measurement; compounds' are untested."}, "notes": ["The surface stress is rough: in our test on one face of a metal, it went from 0.8 to 1.9 N/m with the mesh and the thickness.", "The cut breaks 47.7 Ti–Ti (2.92 to 3.00 Å) and 21.2 Ti–O (2.07 to 2.13 Å) bonds per nm², for the two new faces together.", "The slab is bare and stoichiometric. A learned potential (PET-OMat) chose its cut and starting positions, from which r²SCAN relaxed it. A reconstruction may have been missed, and no other thickness was tried."], "values": {"surface_energy_J_per_m2": 2.05, "work_function_eV": 3.46, "tensile_surface_stress_averaged_over_directions_N_per_m": 0.3, "outer_atoms_move_out_from_slab_middle_A": {"Ti": -0.15, "O": -0.02}}, "structure": {"cell": {"a": 5.093, "c": 14.827}, "sites": [["Ti", "18e", 0.3306, 0, 0.25], ["O", "12c", 0, 0, 0.1625]], "relaxed_in": "r²SCAN", "starting_structure": "a calculated one from the Materials Project", "slab": {"atoms": 70, "thickness_A": 10.3, "surface_cell": {"a": 5.09, "b": 14.83, "gamma": 90.0}}}, "ground_state": {"method": "r²SCAN", "program": "dft", "energy_above_hull_meV_per_atom": 55, "magnetic_order": "none"}, "run_times": {"this_property": ["The learned potential PET-OMat, first guess at the structure, which DFT may not use (10 atoms): 8 s on 4 vCPUs (AMD EPYC).", "The learned potential PET-OMat, screening and relaxations of candidate slabs, 4 runs (at most 112 atoms): from 30 s (1 face) to 3.2 min (13 faces) on 16 vCPUs, summing to 5.5 min.", "r²SCAN relaxation in a fixed cell, 3 runs (cell with vacuum): from 10 s (30 atoms, 64 k-points, 4 steps) to 45 s (70 atoms, 24 k-points, 6 steps) on 16 vCPUs (AMD EPYC), summing to 81 s.", "r²SCAN single point, 5 runs: from 14 s (30 atoms, 121 k-points, cell with vacuum) to 71 s (10 atoms, 1,980 k-points) on 16 vCPUs, summing to 3.5 min.", "r²SCAN single point (10 atoms, 1,760 k-points): 2.8 min on 4 vCPUs (Intel Xeon Platinum 8375C).", "Together these used 2.9 vCPU-hours.", "These runs were for 3 cuts of its faces together."]}}